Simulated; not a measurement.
{"material": "amorphous SiO₂/largely crystalline HfO₂ with an oxide layer of 50% Cs and 50% Nb", "family": "dipole layers between amorphous silica and largely crystalline hafnia", "design": {"dopant": "Cs", "codopant": "Nb", "share": 50}, "added_cations_1e14_per_cm2": {"Cs": 3.63, "Nb": 3.63}, "method": "Learned potentials made this structure. NEP89 quenched the two films, and PET-MAD relaxed them, and then, with every mass set to 25 u, melted the middle of the stack at 5000 K, held it at 3200 K for 4.5 ps, cooled it to 1400 K in 9 ps and then to 100 K, and relaxed it. r²SCAN at 500 eV (PAW, Γ point, dipole correction) then relaxed it for up to 12 steps, towards 0.12 eV/Å. Atoms tagged 0 stayed where the potentials put them, and those tagged 2 moved as one body. The undoped stacks' and crystalline oxides' values were calculated beforehand in the DFT code, with the same PAW files. A threshold shift is the vacuum step of a blank, which is the same stack with a layer of HfO₂, less this stack's.", "check_against_measurements": "This method missed its check: for six elements, differences between mean shifts were 0.32 V off, where 0.25 was allowed and predicting no change gives 0.44. That supports a large change's direction, and not its size. The other quantities are unchecked. No measured shift was compared for Cs. No measured shift was compared for Nb.", "limits": "There is no silicon channel, gate metal or fixed charge, and the layer was put at the interface by hand. The potentials have no explicit long-range electrostatics. PET-MAD's energies favour large dipoles more than r²SCAN's do, so it probably exaggerates differences between layers. The slab's free faces can set its gap. The melt's height is fixed by an assumed volume for each oxide, which the added thickness mostly repeats.", "note": "This is one small glass. Its step scatters from glass to glass by 0.6 to 1.2 V, depending on the layer, so only the mean of many is a prediction. A state's shares are as the DFT code divides it among the atoms, and another division would give other shares.", "zero_of_the_shifts": "The blank only adds HfO₂ to HfO₂, which should shift nothing, yet its vacuum step lies 0.26 ± 0.05 V from that of the stack with no layer, for an unknown cause. So the zero of these shifts is unsure by about that much, and those from the blank were mostly more negative than the measured ones.", "threshold_shift_of_all_cells_V": {"mean": -1.12, "standard_error": 0.103, "cells": 126, "mean_from_the_stack_with_no_layer": -0.86}, "r2SCAN": {"vacuum_step_hafnia_less_silica_eV": -0.808, "slab_gap_eV": 3.075, "highest_filled_state_shares": {"Si": 0.05, "O": 0.94, "Hf": 0.0, "Cs": 0.01, "Nb": 0.0}, "lowest_empty_state_shares": {"Si": 0.0, "O": 0.32, "Hf": 0.07, "Cs": 0.0, "Nb": 0.61}, "threshold_shift_V": -1.213, "largest_force_left_eV_per_angstrom": 0.101, "dopants": {"Cs": {"effective_coordination_number": 6.46, "oxygen_bond_angstrom": 3.145, "share_of_its_oxygens_on_Si": 0.65, "share_of_its_oxygens_on_Hf": 0.35}, "Nb": {"effective_coordination_number": 4.81, "oxygen_bond_angstrom": 1.93, "share_of_its_oxygens_on_Si": 0.26, "share_of_its_oxygens_on_Hf": 0.58}}, "Si_O_Si_bridges": 44, "oxygens_on_one_Si": 8, "O_O_bonds": 0}, "structure_from_the_learned_potentials": {"cell_angstrom": [10.5, 10.5, 30.0], "elements": "Si O O Si O O Si O O O O O O O O O O O Si Si O Si O O O O Si Si O O Si O O Si Si O Si O Si Si O O O O Si Si O O O O O O O Si Si O O O Si Si Si O O Si O O O Si O O O Si O Hf Hf O Hf O O O Hf O O Hf O O O O O O Hf Hf Hf O O O O Hf O Hf Hf O O Hf Hf O O Hf O Hf Hf O Hf O Hf O Hf O O O O O Hf O O Hf O O O Hf O O O O O O O O O O O Hf O Hf O O O O Cs O O O O O Cs O Cs Nb Nb Cs O O Nb Nb", "tags": "11011001011100100110111101100100010001010000011110010010001101101000101011122212211221222112121122221112122112222112111122112212112121122122111211111111111111111111", "positions_angstrom": [[4.082, 9.848, 11.422], [3.608, 6.742, 9.641], [6.627, 9.704, 5.32], [9.817, 0.727, 11.125], [9.161, 6.89, 14.585], [6.718, 4.893, 7.514], [4.509, 2.993, 8.227], [5.885, 2.913, 9.062], [7.6, 8.615, 7.611], [0.479, 1.031, 12.283], [8.578, 6.246, 11.854], [7.326, 9.41, 10.134], [5.556, 5.339, 5.176], [1.045, 4.351, 5.837], [4.096, 9.874, 9.81], [8.348, 3.036, 8.177], [1.243, 9.675, 5.451], [7.532, 4.523, 10.166], [1.373, 4.526, 12.117], [0.204, 8.68, 6.227], [3.455, 8.356, 11.722], [7.166, 9.811, 11.694], [3.109, 0.478, 12.1], [10.296, 0.673, 17.382], [4.457, 6.346, 7.296], [8.365, 0.468, 11.859], [2.673, 7.192, 10.855], [7.862, 9.688, 6.396], [9.864, 2.401, 6.14], [0.693, 4.169, 10.648], [4.021, 10.445, 8.336], [7.293, 3.114, 5.728], [2.915, 6.08, 5.203], [0.647, 2.834, 9.736], [3.371, 5.82, 8.359], [4.822, 3.277, 6.647], [7.117, 3.914, 8.757], [10.324, 9.933, 10.301], [1.555, 5.878, 6.093], [7.285, 5.936, 10.903], [3.652, 4.265, 8.776], [3.831, 10.454, 5.216], [1.917, 5.953, 7.674], [3.85, 1.557, 8.426], [6.113, 4.17, 6.175], [1.981, 1.612, 11.814], [6.897, 6.916, 9.644], [7.58, 8.497, 15.851], [5.59, 10.207, 11.921], [1.891, 1.73, 6.069], [5.171, 9.845, 7.355], [1.834, 1.812, 10.213], [8.015, 0.734, 6.885], [0.844, 2.901, 6.573], [9.049, 7.74, 15.97], [9.223, 9.119, 5.718], [2.683, 10.059, 7.501], [0.941, 3.118, 8.187], [0.123, 8.607, 9.41], [7.751, 8.182, 9.158], [2.395, 0.167, 6.014], [2.323, 5.89, 11.758], [7.452, 8.745, 12.867], [8.362, 2.306, 6.706], [1.339, 7.86, 10.179], [4.749, 7.971, 5.297], [0.517, 7.113, 5.835], [4.431, 6.442, 5.682], [9.281, 7.726, 9.465], [0.293, 8.938, 7.834], [9.787, 1.999, 10.126], [5.069, 9.499, 5.756], [10.13, 9.089, 19.08], [6.524, 2.067, 20.666], [9.106, 0.733, 19.006], [3.686, 9.167, 23.004], [4.804, 7.419, 23.293], [6.169, 0.416, 24.765], [10.344, 0.486, 20.98], [3.685, 5.672, 23.005], [4.801, 0.418, 23.29], [10.333, 2.452, 19.209], [0.599, 4.802, 13.43], [7.467, 9.161, 24.394], [3.686, 2.17, 23.003], [2.326, 7.596, 20.419], [8.937, 5.665, 23.005], [6.213, 2.162, 22.807], [8.611, 0.412, 24.816], [2.32, 9.98, 15.925], [8.979, 7.256, 19.39], [2.219, 9.166, 24.398], [0.935, 9.598, 17.29], [3.362, 3.92, 24.817], [6.612, 6.037, 14.666], [5.061, 3.89, 21.18], [8.611, 3.91, 24.815], [4.801, 3.92, 23.291], [8.616, 7.414, 24.822], [7.464, 2.161, 24.392], [6.43, 5.665, 20.698], [3.533, 7.635, 14.653], [10.333, 5.596, 19.303], [2.216, 2.168, 24.393], [3.853, 7.161, 19.003], [0.92, 3.918, 24.767], [8.938, 9.161, 23.004], [1.055, 9.23, 20.648], [7.216, 8.375, 18.86], [10.055, 7.413, 23.296], [10.051, 3.913, 23.292], [0.967, 9.157, 22.814], [7.466, 5.662, 24.394], [7.848, 2.388, 19.095], [6.369, 9.052, 20.64], [3.368, 7.42, 24.824], [1.155, 2.227, 20.714], [7.621, 7.392, 21.027], [5.077, 5.468, 19.15], [5.08, 0.405, 21.199], [6.215, 9.16, 22.81], [6.174, 7.414, 24.767], [3.799, 3.868, 19.624], [2.342, 3.962, 21.01], [6.17, 3.916, 24.765], [2.216, 5.668, 24.397], [7.81, 5.541, 19.215], [0.963, 2.162, 22.809], [7.558, 3.867, 21.127], [9.001, 3.97, 19.728], [6.214, 5.663, 22.809], [7.562, 0.246, 20.502], [0.964, 5.662, 22.811], [10.366, 7.458, 21.115], [10.221, 8.839, 15.88], [3.362, 0.419, 24.816], [8.936, 2.161, 23.001], [2.465, 0.468, 21.17], [0.925, 7.413, 24.772], [0.92, 0.418, 24.766], [7.575, 0.154, 17.64], [1.279, 5.771, 20.65], [5.02, 7.381, 20.943], [10.052, 0.412, 23.292], [5.007, 2.066, 19.286], [4.822, 9.495, 19.146], [9.188, 6.965, 17.345], [2.154, 10.001, 18.98], [4.257, 4.833, 14.011], [2.459, 7.851, 17.492], [5.121, 9.966, 16.167], [2.6, 2.164, 19.191], [2.313, 3.094, 12.402], [6.163, 6.084, 12.058], [8.698, 1.027, 14.946], [5.014, 7.676, 17.328], [0.588, 4.825, 16.272], [3.697, 0.534, 19.717], [6.491, 9.212, 17.219], [0.853, 8.362, 13.325], [2.616, 5.471, 19.013], [10.345, 3.912, 21.248], [3.653, 8.608, 16.107], [7.543, 6.856, 13.442]]}, "structure_after_r2SCAN": {"cell_angstrom": [10.5, 10.5, 30.0], "elements": "Si O O Si O O Si O O O O O O O O O O O Si Si O Si O O O O Si Si O O Si O O Si Si O Si O Si Si O O O O Si Si O O O O O O O Si Si O O O Si Si Si O O Si O O O Si O O O Si O Hf Hf O Hf O O O Hf O O Hf O O O O O O Hf Hf Hf O O O O Hf O Hf Hf O O Hf Hf O O Hf O Hf Hf O Hf O Hf O Hf O O O O O Hf O O Hf O O O Hf O O O O O O O O O O O Hf O Hf O O O O Cs O O O O O Cs O Cs Nb Nb Cs O O Nb Nb", "tags": "11011001011100100110111101100100010001010000011110010010001101101000101011122212211221222112121122221112122112222112111122112212112121122122111211111111111111111111", "positions_angstrom": [[4.04, 9.893, 11.418], [3.578, 6.757, 9.637], [6.627, 9.704, 5.32], [9.801, 0.783, 11.102], [8.893, 7.204, 14.721], [6.718, 4.893, 7.514], [4.509, 2.993, 8.227], [5.884, 2.919, 9.065], [7.6, 8.615, 7.611], [0.443, 1.08, 12.274], [8.535, 6.305, 11.924], [7.284, 9.472, 10.082], [5.556, 5.339, 5.176], [1.045, 4.351, 5.837], [4.044, 9.866, 9.805], [8.348, 3.036, 8.177], [1.243, 9.675, 5.451], [7.54, 4.554, 10.158], [1.344, 4.59, 12.138], [0.204, 8.68, 6.227], [3.448, 8.39, 11.739], [7.117, 9.901, 11.631], [3.061, 0.51, 12.1], [9.92, 1.148, 17.443], [4.457, 6.346, 7.296], [8.333, 0.53, 11.806], [2.664, 7.232, 10.861], [7.862, 9.688, 6.396], [9.864, 2.401, 6.14], [0.688, 4.234, 10.653], [4.021, 10.445, 8.336], [7.293, 3.114, 5.728], [2.915, 6.08, 5.203], [0.656, 2.891, 9.747], [3.371, 5.82, 8.359], [4.822, 3.277, 6.647], [7.117, 3.914, 8.757], [10.313, 9.996, 10.268], [1.555, 5.878, 6.093], [7.284, 5.947, 10.941], [3.652, 4.265, 8.776], [3.831, 10.454, 5.216], [1.917, 5.953, 7.674], [3.85, 1.557, 8.426], [6.113, 4.17, 6.175], [1.953, 1.67, 11.842], [6.884, 6.952, 9.697], [7.321, 8.997, 15.86], [5.55, 10.323, 11.858], [1.891, 1.73, 6.069], [5.171, 9.845, 7.355], [1.844, 1.884, 10.24], [8.015, 0.734, 6.885], [0.844, 2.901, 6.573], [8.762, 8.203, 16.013], [9.223, 9.119, 5.718], [2.683, 10.059, 7.501], [0.941, 3.118, 8.187], [0.112, 8.644, 9.417], [7.732, 8.205, 9.169], [2.395, 0.167, 6.014], [2.317, 5.935, 11.77], [7.354, 8.82, 12.795], [8.362, 2.306, 6.706], [1.326, 7.909, 10.196], [4.749, 7.971, 5.297], [0.517, 7.113, 5.835], [4.431, 6.442, 5.682], [9.265, 7.771, 9.496], [0.293, 8.938, 7.834], [9.788, 2.065, 10.121], [5.069, 9.499, 5.756], [9.762, 9.625, 19.169], [6.147, 2.623, 20.754], [8.743, 1.273, 19.079], [3.309, 9.731, 23.101], [4.426, 7.982, 23.39], [5.791, 0.98, 24.862], [9.965, 1.042, 21.061], [3.307, 6.236, 23.102], [4.424, 0.981, 23.387], [9.956, 2.99, 19.283], [0.572, 4.932, 13.443], [7.09, 9.725, 24.491], [3.309, 2.734, 23.1], [1.945, 8.151, 20.529], [8.559, 6.228, 23.102], [5.835, 2.726, 22.904], [8.234, 0.975, 24.912], [2.013, 10.525, 16.072], [8.604, 7.81, 19.482], [1.841, 9.73, 24.494], [0.586, 10.088, 17.376], [2.985, 4.483, 24.914], [6.351, 6.372, 14.706], [4.689, 4.451, 21.276], [8.234, 4.474, 24.911], [4.423, 4.484, 23.388], [8.238, 7.977, 24.918], [7.086, 2.725, 24.488], [6.052, 6.224, 20.793], [3.144, 8.068, 14.812], [9.962, 6.148, 19.395], [1.838, 2.732, 24.49], [3.487, 7.729, 19.126], [0.542, 4.482, 24.864], [8.56, 9.725, 23.101], [0.672, 9.778, 20.749], [6.832, 8.949, 18.934], [9.678, 7.977, 23.393], [9.674, 4.477, 23.388], [0.589, 9.72, 22.91], [7.089, 6.226, 24.491], [7.47, 2.925, 19.187], [5.981, 9.617, 20.725], [2.99, 7.984, 24.92], [0.766, 2.783, 20.805], [7.24, 7.966, 21.106], [4.698, 6.027, 19.252], [4.709, 0.969, 21.295], [5.837, 9.723, 22.906], [5.797, 7.977, 24.864], [3.413, 4.424, 19.74], [1.962, 4.517, 21.114], [5.792, 4.48, 24.862], [1.838, 6.232, 24.494], [7.432, 6.103, 19.311], [0.585, 2.725, 22.906], [7.184, 4.423, 21.209], [8.619, 4.519, 19.81], [5.836, 6.227, 22.906], [7.18, 0.793, 20.566], [0.586, 6.226, 22.908], [9.983, 8.011, 21.212], [9.98, 9.255, 15.878], [2.984, 0.983, 24.912], [8.558, 2.724, 23.098], [2.09, 1.025, 21.291], [0.547, 7.976, 24.869], [0.543, 0.982, 24.863], [7.219, 0.679, 17.672], [0.896, 6.326, 20.75], [4.644, 7.939, 21.043], [9.674, 0.976, 23.388], [4.627, 2.617, 19.388], [4.376, 10.027, 19.277], [8.845, 7.519, 17.444], [1.748, 10.558, 19.089], [3.979, 5.148, 14.254], [2.101, 8.381, 17.603], [4.83, 10.429, 16.166], [2.215, 2.719, 19.298], [2.251, 3.151, 12.449], [6.133, 6.051, 12.082], [8.6, 1.471, 14.889], [4.67, 8.232, 17.448], [0.498, 5.498, 16.432], [3.306, 1.086, 19.836], [6.213, 9.708, 17.22], [0.633, 8.367, 13.296], [2.236, 6.03, 19.12], [9.963, 4.464, 21.331], [3.316, 9.124, 16.212], [7.383, 6.984, 13.446]]}, "run_times": ["melt and quench of 2 cells with the learned potential PET-MAD, 64 runs (164 atoms): 2,175 to 7,073 s each on 4 vCPUs (AMD EPYC, Intel Xeon).", "r²SCAN relaxation, 127 runs (164 atoms): 113 to 1,420 s each on 16 vCPUs (AMD EPYC, Intel Xeon).", "HSE06 single point, 4 runs (164 atoms): 481 to 994 s each on 16 vCPUs (AMD EPYC, Intel Xeon)."]}